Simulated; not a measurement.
{"formula": "Ca2Pt4Al3Sn", "space_group": "P-4m2", "property": "relaxed structure and formation energy", "method": {"name": "r²SCAN", "program": "our DFT code", "known_error": "On alloys and other crystals with few anions or none in our tests, it missed measured formation enthalpies by 0.05 eV per atom and volumes by 1.5% on average. Its competing phases and elements may have used any of our builds. Put on one zero, their energies agreed within 0.13 meV per atom in nine of ten, but about one magnetic run in fifty ended in another state."}, "notes": ["A learned potential took the relaxation's first steps, and DFT finished it. No distortion of lower symmetry was looked for, except any that an order of spins or orbitals brings, so the crystal may be unstable against one.", "The values with spin–orbit coupling rest on a further run, with no atom moved. All the others leave it out. In our tests on six compounds, our DFT code and VASP differed by 0.01 eV per atom on average in the coupling's effect on the formation energy.", "The hull is built from a list of measured and predicted phases of these elements, in the same method. Most of those were relaxed by a learned potential and then loosely by DFT, which in a few left the potential's cell as it was.", "In our tests the cohesive energies of 22 transition metals missed by 0.4 eV per atom on average, and a compound carries its elements' errors in proportion.", "The states at the Fermi level are averaged over about 0.1 eV.", "A label such as Pt1 counts that element's sites, in the structure's order.", "The formation energy is relative to fcc Ca, fcc Pt, fcc Al and grey Sn.", "Our list of phases has no other structure of this formula, so none was compared.", "r²SCAN puts grey tin, the reference for Sn, about 0.1 eV per atom too far below white tin, the metal (against the real difference in Mehl et al., arXiv:2010.07168). So a metal's formation energy can be about 0.1 eV too high for each Sn atom, as our fit to measured intermetallics also finds, with a wide scatter. That changes its energy above the hull only where elemental Sn is a competing phase."], "values": {"formation_energy_eV_per_atom": -1.015, "energy_above_hull_meV_per_atom": 61, "cohesive_energy_eV_per_atom": 5.11, "band_gap_eV": 0.0, "states_at_fermi_level_per_eV_per_atom": 0.45, "unenhanced_sommerfeld_coefficient_mJ_per_K2_per_mol_of_atoms": 1.06, "density_g_per_cm3": 9.01, "volume_Å3_per_atom": 19.53, "magnetic_order": "none", "formation_energy_with_spin_orbit_eV_per_atom": -0.99, "band_gap_with_spin_orbit_eV": 0.0, "states_at_fermi_level_with_spin_orbit_per_eV_per_atom": 0.49, "dimensions_of_bonding": 3, "is_polar": false, "nearest_neighbours_Å": {"Pt–Al": 2.44, "Pt–Sn": 2.63, "Ca–Pt": 3.28}, "neighbours": {"Ca": "8 Pt (4 at 3.28 and 4 at 3.32 Å), 6 Al (4 at 3.32 and 2 at 3.45 Å) and 2 Sn at 3.45 Å", "Pt1 and Pt2": "4 Al at 2.50 Å, 4 Pt at 3.09 Å and 4 Ca at 3.28 Å [distorted cuboctahedron]", "Pt3": "3 Al (1 at 2.44 and 2 at 2.63 Å), 2 Sn at 2.63 Å and 4 Ca at 3.32 Å", "Al1": "4 Pt at 2.63 Å, 4 Sn at 3.09 Å and 4 Ca at 3.45 Å [distorted cuboctahedron]", "Al2": "5 Pt (1 at 2.44 and 4 at 2.50 Å) and 4 Ca at 3.32 Å", "Sn": "4 Pt at 2.63 Å, 4 Al at 3.09 Å and 4 Ca at 3.45 Å [distorted cuboctahedron]"}, "shortest_distances_of_other_pairs_Å": {"Al–Al": 3.94}, "lowest_mixture_of_other_formulas": [{"formula": "CaPt2Al2", "space_group": "I4/mmm", "share_of_atoms": 0.5, "formation_energy_eV_per_atom": -1.108, "structure_is_from": "OQMD"}, {"formula": "CaPtSn", "space_group": "Pnma", "share_of_atoms": 0.3, "formation_energy_eV_per_atom": -1.0, "structure_is_from": "the Materials Project"}, {"formula": "PtAl", "space_group": "P2_13", "share_of_atoms": 0.2, "formation_energy_eV_per_atom": -1.11, "structure_is_from": "the Materials Project"}], "energy_above_that_mixture_meV_per_atom": 61}, "structure": {"cell": {"a": 4.367, "c": 10.244}, "sites": [["Ca", "2g", 0, 0.5, 0.2394], ["Pt", "1a", 0, 0, 0], ["Pt", "1b", 0.5, 0.5, 0], ["Pt", "2g", 0, 0.5, 0.6426], ["Al", "1c", 0.5, 0.5, 0.5], ["Al", "2g", 0, 0.5, 0.8806], ["Sn", "1d", 0, 0, 0.5]], "relaxed_in": "r²SCAN", "before_relaxation": {"source": "a calculated one from the Alexandria database", "space_group": "P-4m2", "cell": {"a": 4.413, "c": 10.233}, "sites": [["Ca", "2g", 0, 0.5, 0.2388], ["Pt", "1a", 0, 0, 0], ["Pt", "1b", 0.5, 0.5, 0], ["Pt", "2g", 0, 0.5, 0.6418], ["Al", "1c", 0.5, 0.5, 0.5], ["Al", "2g", 0, 0.5, 0.8812], ["Sn", "1d", 0, 0, 0.5]]}}, "notes_on_the_results": {"notes": ["No lower state came from starting with parallel or opposed spins. The first, coarse run had moments, which died in the relaxation."]}, "run_times": {"relaxation_and_ground_state": ["The learned potential PET-MAD, first guess at the structure, which DFT may not use (10 atoms): 14 s on 4 vCPUs (AMD EPYC).", "Our DFT code, r²SCAN single point, 9 runs (10 atoms): from 14 s (192 k-points, light settings) to 25 s (432 k-points) on 4 vCPUs (AMD EPYC), summing to 2.8 min.", "Our DFT code, r²SCAN single point, 3 runs (20 atoms, spin-polarised, light settings): from 19 s (98 k-points) to 30 s (128 k-points) on 16 vCPUs (AMD EPYC), summing to 72 s.", "Our DFT code, r²SCAN relaxation, 3 runs (10 atoms): from 16 s (432 k-points, 5 steps) to 23 s (196 k-points, spin-polarised, 6 steps) on 16 vCPUs (AMD EPYC), summing to 57 s.", "Our DFT code, r²SCAN single point with band energies (10 atoms, 256 k-points, bands at 115 k-points): 15 s on 16 vCPUs (AMD EPYC).", "Our DFT code, r²SCAN single point with density of states (10 atoms, 147 k-points, 1,176-point k-mesh for the density of states): 11 s on 16 vCPUs (AMD EPYC).", "Our DFT code, r²SCAN+SOC single point with density of states (10 atoms, 147 k-points, 1,176-point k-mesh for the density of states): 37 s on 16 vCPUs (AMD EPYC).", "Together these used 63 vCPU-minutes."]}}